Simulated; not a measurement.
{"material": "amorphous SiO₂/largely crystalline HfO₂ with an oxide layer of 50% Ga and 50% Zr", "family": "dipole layers between amorphous silica and largely crystalline hafnia", "design": {"dopant": "Zr", "codopant": "Ga", "share": 50}, "added_cations_1e14_per_cm2": {"Ga": 3.63, "Zr": 3.63}, "method": "Learned potentials made this structure. NEP89 quenched the two films, and PET-MAD relaxed them, and then, with every mass set to 25 u, melted the middle of the stack at 5000 K, held it at 3200 K for 4.5 ps, cooled it to 1400 K in 9 ps and then to 100 K, and relaxed it. r²SCAN at 500 eV (PAW, Γ point, dipole correction) then relaxed it for up to 12 steps, towards 0.12 eV/Å. Atoms tagged 0 stayed where the potentials put them, and those tagged 2 moved as one body. The undoped stacks' and crystalline oxides' values were calculated beforehand in the DFT code, with the same PAW files. A threshold shift is the vacuum step of a blank, which is the same stack with a layer of HfO₂, less this stack's.", "check_against_measurements": "This method missed its check: for six elements, differences between mean shifts were 0.32 V off, where 0.25 was allowed and predicting no change gives 0.44. That supports a large change's direction, and not its size. The other quantities are unchecked. No measured shift was compared for Ga. No measured shift was compared for Zr.", "limits": "There is no silicon channel, gate metal or fixed charge, and the layer was put at the interface by hand. The potentials have no explicit long-range electrostatics. PET-MAD's energies favour large dipoles more than r²SCAN's do, so it probably exaggerates differences between layers. The slab's free faces can set its gap. The melt's height is fixed by an assumed volume for each oxide, which the added thickness mostly repeats.", "note": "This is one small glass. Its step scatters from glass to glass by 0.6 to 1.2 V, depending on the layer, so only the mean of many is a prediction. A state's shares are as the DFT code divides it among the atoms, and another division would give other shares.", "zero_of_the_shifts": "The blank only adds HfO₂ to HfO₂, which should shift nothing, yet its vacuum step lies 0.26 ± 0.05 V from that of the stack with no layer, for an unknown cause. So the zero of these shifts is unsure by about that much, and those from the blank were mostly more negative than the measured ones.", "threshold_shift_of_all_cells_V": {"mean": 0.006, "standard_error": 0.062, "cells": 125, "mean_from_the_stack_with_no_layer": 0.278}, "r2SCAN": {"vacuum_step_hafnia_less_silica_eV": -1.502, "slab_gap_eV": 4.497, "highest_filled_state_shares": {"O": 0.96, "Si": 0.0, "Hf": 0.04, "Zr": 0.0, "Ga": 0.0}, "lowest_empty_state_shares": {"O": 0.37, "Si": 0.01, "Hf": 0.14, "Zr": 0.45, "Ga": 0.02}, "threshold_shift_V": 0.236, "largest_force_left_eV_per_angstrom": 0.109, "dopants": {"Ga": {"effective_coordination_number": 3.96, "oxygen_bond_angstrom": 1.85, "share_of_its_oxygens_on_Si": 0.57, "share_of_its_oxygens_on_Hf": 0.36}, "Zr": {"effective_coordination_number": 5.09, "oxygen_bond_angstrom": 2.064, "share_of_its_oxygens_on_Si": 0.35, "share_of_its_oxygens_on_Hf": 0.74}}, "Si_O_Si_bridges": 40, "oxygens_on_one_Si": 16, "O_O_bonds": 0}, "structure_from_the_learned_potentials": {"cell_angstrom": [10.5, 10.5, 29.0], "elements": "O O Si O O O O O O Si Si O Si Si Si O O O Si O O O Si O O O Si Si O O Si O O O Si O Si O O Si O O O O O Si O Si O Si Si O O Si Si Si O O O O O Si O O O O Si Si O O O O Hf O O Hf Hf O O Hf O O O Hf O O O O O O O O O Hf O O O Hf Hf O O Hf O Hf O O Hf O Hf O Hf O O O Hf O Hf Hf O O O O O Hf Hf O Hf Hf Hf Hf O O O O O O Hf O O O O Hf O O O O O Zr Zr Ga O O O Ga O O O O O Ga Zr Ga O O O Zr", "tags": "0111101110000010111110111110000101101110001000100110001101101110110101012112212111112221121122221122211112222121211112222211211211111122112222221111111111111111111111", "positions_angstrom": [[4.499, 5.243, 8.142], [1.762, 2.533, 10.043], [4.926, 4.345, 12.277], [6.463, 9.283, 14.081], [3.132, 8.474, 12.079], [5.368, 9.921, 7.972], [6.214, 5.168, 12.849], [8.976, 0.276, 10.201], [10.498, 6.237, 10.15], [0.792, 3.009, 8.792], [7.914, 2.068, 6.518], [8.447, 5.785, 8.651], [2.76, 0.124, 5.778], [0.438, 2.083, 6.008], [8.91, 6.45, 10.013], [2.792, 8.955, 5.364], [1.094, 6.56, 12.5], [8.725, 8.071, 9.985], [7.819, 5.128, 12.62], [8.096, 5.574, 11.094], [0.277, 9.242, 11.342], [0.823, 3.657, 5.623], [4.199, 8.564, 10.889], [5.845, 1.125, 9.963], [8.267, 9.178, 12.228], [7.752, 2.536, 10.901], [1.192, 2.69, 11.596], [3.788, 9.513, 8.165], [1.086, 4.467, 8.073], [6.609, 2.054, 5.513], [2.963, 7.455, 6.195], [4.625, 7.232, 10.044], [4.731, 3.863, 5.888], [5.325, 2.777, 12.107], [4.073, 5.761, 9.668], [4.02, 1.155, 5.359], [1.198, 5.736, 11.076], [1.772, 9.23, 16.247], [5.62, 8.992, 11.554], [8.201, 5.135, 7.194], [9.337, 1.757, 5.765], [6.716, 5.608, 6.625], [8.429, 3.768, 13.239], [8.079, 3.522, 7.222], [2.84, 0.066, 7.397], [6.01, 0.874, 8.387], [4.702, 4.722, 10.715], [5.057, 2.26, 6.045], [9.622, 5.495, 6.424], [9.174, 1.863, 10.55], [6.358, 1.829, 11.333], [3.342, 8.028, 7.672], [1.396, 0.926, 5.317], [5.08, 5.308, 6.613], [0.468, 9.538, 15.362], [7.592, 5.593, 16.315], [7.493, 1.018, 7.708], [2.044, 2.395, 12.952], [3.702, 4.623, 13.291], [1.676, 6.366, 6.212], [2.492, 5.832, 10.115], [6.741, 9.614, 12.511], [9.798, 2.88, 9.444], [4.261, 6.503, 5.814], [3.582, 9.579, 9.772], [8.607, 6.341, 13.402], [0.707, 5.04, 6.561], [9.237, 9.316, 10.918], [0.707, 1.94, 7.59], [0.921, 4.271, 11.66], [5.08, 1.998, 7.658], [6.696, 0.706, 12.411], [9.14, 4.709, 22.144], [1.897, 2.243, 19.004], [7.594, 10.404, 17.852], [3.888, 2.122, 23.249], [7.388, 2.123, 23.251], [9.462, 9.325, 16.062], [5.637, 6.071, 23.624], [4.135, 6.39, 16.071], [4.041, 2.515, 17.858], [5.812, 10.207, 19.93], [9.17, 7.49, 19.865], [9.23, 8.879, 18.374], [0.384, 8.845, 21.868], [9.141, 3.267, 23.673], [3.888, 8.844, 21.865], [2.196, 5.012, 20.032], [7.405, 7.905, 18.048], [3.892, 6.123, 21.665], [7.432, 5.22, 17.948], [5.563, 7.459, 19.731], [7.382, 8.843, 21.866], [9.133, 9.957, 22.151], [7.386, 6.125, 21.665], [9.134, 0.823, 23.623], [2.202, 7.515, 19.692], [0.45, 6.184, 19.505], [5.636, 9.961, 22.154], [7.393, 3.594, 21.857], [2.137, 3.264, 23.667], [0.384, 1.064, 19.616], [5.663, 9.572, 16.357], [2.292, 3.675, 17.402], [9.13, 4.967, 19.903], [0.389, 6.125, 21.664], [5.641, 4.711, 22.142], [5.637, 0.826, 23.63], [0.385, 7.368, 23.254], [0.342, 10.231, 18.182], [3.887, 7.369, 23.254], [3.783, 0.309, 14.203], [9.132, 8.513, 23.678], [5.663, 4.957, 20.0], [9.139, 3.681, 18.042], [7.287, 2.612, 18.056], [7.427, 6.48, 19.608], [0.387, 2.121, 23.248], [2.136, 6.069, 23.62], [3.891, 3.593, 21.855], [2.136, 0.822, 23.621], [0.384, 0.874, 21.664], [0.351, 7.641, 18.023], [7.406, 1.121, 19.52], [7.383, 7.368, 23.255], [9.268, 2.253, 19.496], [9.282, 2.859, 14.835], [2.136, 9.956, 22.149], [5.607, 8.986, 18.317], [3.82, 6.308, 19.562], [8.159, 4.093, 15.949], [5.563, 2.2, 19.87], [2.114, 10.327, 20.052], [0.507, 8.348, 14.186], [3.894, 0.874, 21.666], [2.136, 8.512, 23.676], [3.743, 1.188, 19.472], [9.052, 10.217, 20.015], [7.384, 0.874, 21.667], [0.389, 3.594, 21.853], [5.634, 8.516, 23.683], [2.14, 4.708, 22.142], [9.137, 6.071, 23.622], [5.639, 3.269, 23.668], [8.047, 1.298, 14.989], [0.595, 0.498, 14.654], [3.908, 7.742, 14.77], [10.198, 6.365, 14.429], [7.574, 10.13, 15.748], [2.23, 4.08, 14.248], [2.526, 5.219, 15.81], [2.352, 2.703, 15.59], [10.276, 1.898, 11.773], [1.39, 8.392, 12.455], [6.088, 5.913, 15.87], [3.946, 7.618, 17.712], [3.955, 5.008, 17.916], [8.885, 6.515, 16.017], [10.125, 2.621, 16.693], [2.294, 1.205, 14.452], [5.613, 3.635, 18.465], [4.623, 9.376, 14.8], [0.522, 4.714, 18.024], [0.343, 4.447, 14.424], [3.828, 10.167, 18.219], [2.059, 8.991, 18.244]]}, "structure_after_r2SCAN": {"cell_angstrom": [10.5, 10.5, 29.0], "elements": "O O Si O O O O O O Si Si O Si Si Si O O O Si O O O Si O O O Si Si O O Si O O O Si O Si O O Si O O O O O Si O Si O Si Si O O Si Si Si O O O O O Si O O O O Si Si O O O O Hf O O Hf Hf O O Hf O O O Hf O O O O O O O O O Hf O O O Hf Hf O O Hf O Hf O O Hf O Hf O Hf O O O Hf O Hf Hf O O O O O Hf Hf O Hf Hf Hf Hf O O O O O O Hf O O O O Hf O O O O O Zr Zr Ga O O O Ga O O O O O Ga Zr Ga O O O Zr", "tags": "0111101110000010111110111110000101101110001000100110001101101110110101012112212111112221121122221122211112222121211112222211211211111122112222221111111111111111111111", "positions_angstrom": [[4.499, 5.243, 8.142], [1.824, 2.55, 9.995], [5.18, 4.385, 12.218], [6.771, 9.296, 14.031], [3.342, 8.458, 12.073], [5.368, 9.921, 7.972], [6.512, 5.099, 12.814], [9.104, 0.327, 10.165], [10.678, 6.306, 9.964], [0.792, 3.009, 8.792], [7.914, 2.068, 6.518], [8.447, 5.785, 8.651], [2.76, 0.124, 5.778], [0.438, 2.083, 6.008], [9.076, 6.497, 9.925], [2.792, 8.955, 5.364], [1.192, 6.642, 12.368], [8.887, 8.117, 9.88], [8.117, 5.157, 12.619], [8.41, 5.651, 11.116], [0.467, 9.286, 11.195], [0.823, 3.657, 5.623], [4.372, 8.582, 10.855], [5.909, 1.137, 9.966], [8.479, 9.196, 12.142], [7.847, 2.556, 10.946], [1.307, 2.758, 11.554], [3.788, 9.513, 8.165], [1.086, 4.467, 8.073], [6.609, 2.054, 5.513], [2.963, 7.455, 6.195], [4.765, 7.27, 9.972], [4.731, 3.863, 5.888], [5.424, 2.784, 12.093], [4.222, 5.782, 9.665], [4.02, 1.155, 5.359], [1.298, 5.774, 10.977], [2.177, 9.39, 16.098], [5.817, 8.988, 11.495], [8.201, 5.135, 7.194], [9.337, 1.757, 5.765], [6.716, 5.608, 6.625], [8.813, 3.824, 13.194], [8.079, 3.522, 7.222], [2.84, 0.066, 7.397], [6.01, 0.874, 8.387], [4.988, 4.791, 10.666], [5.057, 2.26, 6.045], [9.622, 5.495, 6.424], [9.271, 1.894, 10.59], [6.453, 1.828, 11.326], [3.342, 8.028, 7.672], [1.396, 0.926, 5.317], [5.08, 5.308, 6.613], [0.843, 9.676, 15.247], [8.025, 5.705, 16.22], [7.493, 1.018, 7.708], [2.24, 2.524, 12.864], [3.956, 4.766, 13.19], [1.676, 6.366, 6.212], [2.665, 5.803, 10.139], [6.951, 9.607, 12.447], [9.825, 2.92, 9.466], [4.261, 6.503, 5.814], [3.644, 9.582, 9.783], [8.798, 6.391, 13.466], [0.707, 5.04, 6.561], [9.416, 9.352, 10.814], [0.707, 1.94, 7.59], [0.949, 4.325, 11.562], [5.08, 1.998, 7.658], [6.832, 0.697, 12.38], [9.601, 4.877, 22.015], [2.347, 2.388, 18.898], [8.029, 10.544, 17.732], [4.35, 2.29, 23.121], [7.85, 2.291, 23.123], [9.859, 9.458, 15.976], [6.099, 6.239, 23.496], [4.571, 6.489, 15.978], [4.487, 2.652, 17.739], [6.249, 10.372, 19.811], [9.618, 7.641, 19.723], [9.67, 9.029, 18.24], [0.846, 9.013, 21.739], [9.602, 3.435, 23.545], [4.349, 9.012, 21.736], [2.66, 5.168, 19.907], [7.824, 8.058, 17.929], [4.353, 6.291, 21.537], [7.855, 5.35, 17.85], [6.006, 7.623, 19.643], [7.844, 9.011, 21.738], [9.594, 10.125, 22.022], [7.847, 6.293, 21.537], [9.595, 0.991, 23.495], [2.656, 7.674, 19.559], [0.902, 6.345, 19.375], [6.097, 10.129, 22.025], [7.854, 3.762, 21.729], [2.598, 3.432, 23.539], [0.834, 1.204, 19.486], [6.031, 9.8, 16.281], [2.739, 3.807, 17.312], [9.583, 5.126, 19.783], [0.85, 6.293, 21.536], [6.102, 4.879, 22.014], [6.098, 0.994, 23.502], [0.846, 7.536, 23.125], [0.789, 10.375, 18.05], [4.348, 7.537, 23.125], [4.1, 0.406, 14.061], [9.594, 8.681, 23.55], [6.121, 5.112, 19.878], [9.593, 3.834, 17.944], [7.743, 2.753, 17.944], [7.865, 6.639, 19.483], [0.848, 2.289, 23.119], [2.597, 6.237, 23.492], [4.352, 3.761, 21.727], [2.598, 0.99, 23.492], [0.846, 1.042, 21.536], [0.806, 7.788, 17.894], [7.865, 1.273, 19.386], [7.844, 7.536, 23.126], [9.722, 2.404, 19.388], [9.712, 2.924, 14.76], [2.597, 10.124, 22.02], [6.034, 9.137, 18.22], [4.274, 6.463, 19.439], [8.63, 4.222, 15.861], [6.015, 2.354, 19.75], [2.556, 10.478, 19.925], [0.815, 8.48, 14.08], [4.355, 1.042, 21.538], [2.597, 8.68, 23.548], [4.195, 1.333, 19.349], [9.508, 10.369, 19.886], [7.845, 1.042, 21.539], [0.85, 3.762, 21.725], [6.095, 8.684, 23.554], [2.601, 4.876, 22.014], [9.598, 6.239, 23.494], [6.1, 3.437, 23.54], [8.433, 1.402, 14.908], [0.925, 0.649, 14.554], [4.318, 7.858, 14.719], [10.492, 6.49, 14.335], [7.946, 10.229, 15.632], [2.556, 4.22, 14.207], [2.949, 5.333, 15.748], [2.75, 2.814, 15.492], [10.414, 1.924, 11.782], [1.584, 8.464, 12.318], [6.522, 6.001, 15.76], [4.408, 7.75, 17.6], [4.41, 5.145, 17.809], [9.31, 6.663, 16.004], [10.568, 2.738, 16.617], [2.638, 1.341, 14.334], [6.067, 3.776, 18.348], [4.948, 9.524, 14.765], [0.979, 4.854, 17.928], [0.705, 4.604, 14.374], [4.256, 10.312, 18.109], [2.496, 9.135, 18.104]]}, "run_times": ["melt and quench of 2 cells with the learned potential PET-MAD, 64 runs (166 atoms): 2,154 to 4,766 s each on 4 vCPUs (AMD EPYC, Intel Xeon).", "r²SCAN relaxation, 128 runs (166 atoms): 99 to 749 s each on 16 vCPUs (AMD EPYC, Intel Xeon).", "HSE06 single point, 4 runs (166 atoms): 464 to 892 s each on 16 vCPUs (AMD EPYC, Intel Xeon)."]}